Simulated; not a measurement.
{"material": "amorphous Si₀.₈B₀.₂O₁.₉ on 4H-SiC", "family": "amorphous insulators on GaN and silicon carbide", "design": {"channel": "4H-SiC", "host": "Si", "guest": "B", "share": 0.2, "nitrogen": 0}, "what": "one cell of amorphous Si₀.₈B₀.₂O₁.₉", "formula": "B8O76Si32", "method": "Quenched from the melt with the learned potential PET-MAD, which also gave the vibrations, and relaxed with its cell in r²SCAN (our DFT code). The gap with vibrations is from one snapshot, so its difference from the gap at rest is noisy. A gap is at Γ. It passes over one filled level for every 20 anions, and up to as many empty ones that are spread over fewer than ten atoms. The optical permittivity is from r²SCAN in VASP.", "check_against_measurements": {"summary": "Barriers for holes were compared with 18 photoemission values from three groups, mostly of simple oxides on GaN. A change of insulator within one group's values was 0.63 eV off, against 1.03 eV for predicting no change, but among the metal oxides alone it was hardly better than predicting no change. Barriers for electrons failed the same check (1.6 eV off, no better than no change), and oxynitrides, the interface's own dipole and the other properties are unchecked.", "properties": {"barrier for holes": {"bar": "missed, with an error in a change of 0.63 eV, where 0.5 was allowed and predicting no change gives 1.03", "least_change_taken_as_resolved": "0.65 eV"}}, "failed": {"barrier for electrons": "an error in a change of 1.63 eV, against a bar of 0.50 and 1.60 for predicting no change"}}, "known_limit": "Against 12 measured cases on GaN and SiC, ten of this method's conduction edges were within about 0.8 eV, as often high as low. MgO's was about 3 eV too low, and that of an oxide of Al and Ti 1.5 eV too high. So a change in the barrier for electrons between insulators was no better than predicting none.", "caveats": ["By our own rule, a cell is partly crystallised if its cations' strongest Bragg peak is over half a perfect crystal's. Glassy ones have 0.15 to 0.4 of it, and some lie between.", "The hybrid's gaps of these glasses can miss those of real films by about 2 eV either way. Silica's is 9.9 eV against a measured 8.9 (Afanas'ev and Stesmans, 2000), and MgO's barriers on GaN are 2.3 eV for holes and 0.1 for electrons, against a measured 1.2 and 2.8 (Supardan and colleagues, 2019)."], "quench_ps": 13.8, "partly_crystallised": false, "density_g_cm3": 2.115, "optical_permittivity_zz": 2.12, "gap_ev": {"r2scan": 6.492, "hse06": 7.6, "dielectric_dependent_pbe0": 10.692, "dielectric_dependent_pbe0_with_vibrations": 10.167}, "cations": {"B": {"anions_around": 3.0, "median_bond_angstrom": 1.369}, "Si": {"anions_around": 4.0, "median_bond_angstrom": 1.623}}, "largest_force_left_ev_angstrom": 0.022, "structure_from_learned_potential": {"lattice_angstrom": [[11.98, 0.0, 0.0], [0.0, 11.98, 0.0], [0.0, 0.0, 11.98]], "sites_fractional": [["O", 0.8672, 0.0004, 0.8749], ["B", 0.2093, 0.0342, 0.7422], ["O", 0.4387, 0.9297, 0.5844], ["O", 0.7605, 0.1856, 0.8331], ["Si", 0.8947, 0.4734, 0.8773], ["O", 0.9421, 0.1497, 0.0433], ["Si", 0.859, 0.5598, 0.5018], ["O", 0.7637, 0.5144, 0.5857], ["Si", 0.4618, 0.6828, 0.79], ["O", 0.3443, 0.2328, 0.7486], ["O", 0.3584, 0.7294, 0.508], ["Si", 0.5738, 0.606, 0.9824], ["O", 0.2163, 0.6811, 0.345], ["Si", 0.6118, 0.1471, 0.1376], ["O", 0.0669, 0.9924, 0.9562], ["O", 0.7455, 0.1567, 0.1337], ["Si", 0.344, 0.6677, 0.3874], ["Si", 0.4702, 0.0606, 0.562], ["O", 0.5688, 0.0608, 0.4714], ["Si", 0.1733, 0.785, 0.0305], ["O", 0.2182, 0.3808, 0.7945], ["O", 0.5001, 0.1578, 0.8823], ["O", 0.4414, 0.9454, 0.8998], ["O", 0.0075, 0.5465, 0.8677], ["O", 0.2146, 0.2864, 0.616], ["Si", 0.8862, 0.0819, 0.6182], ["O", 0.5655, 0.7835, 0.4724], ["O", 0.3618, 0.2391, 0.1322], ["Si", 0.9813, 0.7334, 0.1694], ["O", 0.8596, 0.1209, 0.4916], ["O", 0.9153, 0.4603, 0.4293], ["Si", 0.1615, 0.2714, 0.3343], ["O", 0.4345, 0.7272, 0.3038], ["O", 0.9201, 0.3425, 0.8532], ["O", 0.5558, 0.2666, 0.1113], ["O", 0.2972, 0.5088, 0.1814], ["O", 0.8, 0.5721, 0.2137], ["Si", 0.0218, 0.712, 0.6377], ["Si", 0.3286, 0.8795, 0.8685], ["O", 0.1145, 0.7269, 0.9249], ["O", 0.0404, 0.8094, 0.546], ["Si", 0.5525, 0.7855, 0.3369], ["Si", 0.351, 0.4445, 0.2887], ["O", 0.4578, 0.6004, 0.0553], ["B", 0.2576, 0.3026, 0.7205], ["B", 0.1528, 0.0668, 0.9396], ["Si", 0.8099, 0.5904, 0.0792], ["O", 0.2515, 0.8836, 0.98], ["O", 0.6596, 0.7292, 0.2792], ["O", 0.7423, 0.9937, 0.3542], ["O", 0.8086, 0.5154, 0.7797], ["B", 0.0207, 0.444, 0.3902], ["O", 0.914, 0.6776, 0.064], ["O", 0.2688, 0.3528, 0.342], ["Si", 0.8497, 0.265, 0.7683], ["B", 0.7834, 0.4589, 0.6831], ["O", 0.6469, 0.9945, 0.8574], ["O", 0.1285, 0.6575, 0.7067], ["O", 0.3781, 0.5354, 0.3851], ["O", 0.9581, 0.7412, 0.7577], ["B", 0.1232, 0.6173, 0.3251], ["Si", 0.2324, 0.2243, 0.0961], ["O", 0.4593, 0.3804, 0.2378], ["Si", 0.4642, 0.7978, 0.5613], ["Si", 0.9403, 0.0229, 0.9847], ["O", 0.6871, 0.6374, 0.046], ["O", 0.3989, 0.3795, 0.919], ["O", 0.5571, 0.6982, 0.8849], ["O", 0.4421, 0.5478, 0.7761], ["O", 0.0472, 0.34, 0.354], ["O", 0.1748, 0.0976, 0.8311], ["O", 0.5673, 0.0488, 0.0557], ["O", 0.5348, 0.3392, 0.7575], ["Si", 0.6098, 0.0223, 0.3501], ["Si", 0.3229, 0.5861, 0.0728], ["O", 0.1581, 0.2197, 0.2091], ["O", 0.0745, 0.8185, 0.1184], ["O", 0.3531, 0.7508, 0.8345], ["O", 0.1924, 0.069, 0.6346], ["O", 0.579, 0.1214, 0.2655], ["Si", 0.5373, 0.0355, 0.9249], ["O", 0.9767, 0.9814, 0.6132], ["Si", 0.7853, 0.683, 0.293], ["B", 0.9894, 0.9097, 0.5256], ["O", 0.784, 0.3451, 0.681], ["Si", 0.0542, 0.6658, 0.8243], ["O", 0.2609, 0.7031, 0.0924], ["Si", 0.4935, 0.4381, 0.841], ["O", 0.8402, 0.4852, 0.0007], ["O", 0.5906, 0.4844, 0.9224], ["O", 0.911, 0.1037, 0.2741], ["O", 0.2595, 0.5311, 0.9648], ["Si", 0.7589, 0.0506, 0.8121], ["O", 0.8803, 0.7731, 0.2524], ["O", 0.2658, 0.9368, 0.7625], ["Si", 0.4769, 0.2154, 0.7633], ["O", 0.8752, 0.9715, 0.0948], ["O", 0.8026, 0.6513, 0.4217], ["O", 0.5451, 0.9148, 0.3014], ["O", 0.9496, 0.9361, 0.4212], ["Si", 0.866, 0.1002, 0.1469], ["O", 0.9577, 0.6136, 0.574], ["O", 0.9309, 0.1845, 0.6945], ["B", 0.4571, 0.2966, 0.1599], ["O", 0.2099, 0.1113, 0.0269], ["O", 0.5018, 0.7384, 0.6753], ["Si", 0.8664, 0.0384, 0.3843], ["O", 0.2018, 0.3262, 0.0119], ["O", 0.7751, 0.0317, 0.679], ["O", 0.1018, 0.5266, 0.3909], ["Si", 0.2357, 0.1666, 0.551], ["O", 0.5191, 0.1273, 0.6698], ["O", 0.1702, 0.1771, 0.4326], ["Si", 0.2651, 0.403, 0.921], ["O", 0.0505, 0.6404, 0.2404], ["O", 0.3635, 0.1326, 0.5197]]}, "structure_after_r2scan": {"lattice_angstrom": [[12.005, -0.165, -0.051], [-0.165, 12.061, -0.072], [-0.051, -0.072, 11.937]], "sites_fractional": [["O", 0.8655, 0.0059, 0.8781], ["B", 0.2104, 0.026, 0.7396], ["O", 0.4393, 0.9297, 0.5867], ["O", 0.7567, 0.1863, 0.8371], ["Si", 0.8899, 0.4788, 0.8746], ["O", 0.9448, 0.1512, 0.0493], ["Si", 0.868, 0.555, 0.4916], ["O", 0.7763, 0.502, 0.5744], ["Si", 0.4549, 0.6813, 0.7888], ["O", 0.3434, 0.2245, 0.7565], ["O", 0.3533, 0.7348, 0.5004], ["Si", 0.5692, 0.6127, 0.9802], ["O", 0.2163, 0.683, 0.3337], ["Si", 0.6146, 0.1497, 0.1445], ["O", 0.0642, 0.9925, 0.9619], ["O", 0.7484, 0.1576, 0.1393], ["Si", 0.3425, 0.6701, 0.3802], ["Si", 0.4732, 0.0595, 0.5648], ["O", 0.5735, 0.0601, 0.477], ["Si", 0.172, 0.786, 0.0319], ["O", 0.2175, 0.3698, 0.7962], ["O", 0.502, 0.1579, 0.8876], ["O", 0.4412, 0.9446, 0.903], ["O", 0.0056, 0.5491, 0.8659], ["O", 0.2198, 0.2757, 0.6172], ["Si", 0.8851, 0.0833, 0.6247], ["O", 0.5632, 0.7855, 0.4743], ["O", 0.3664, 0.2373, 0.1323], ["Si", 0.9805, 0.7374, 0.1699], ["O", 0.8627, 0.1226, 0.4975], ["O", 0.9235, 0.4607, 0.414], ["Si", 0.1658, 0.2649, 0.3333], ["O", 0.4371, 0.7268, 0.2993], ["O", 0.9135, 0.3479, 0.8579], ["O", 0.5612, 0.2681, 0.1205], ["O", 0.2955, 0.509, 0.178], ["O", 0.7949, 0.579, 0.2085], ["Si", 0.0225, 0.7135, 0.635], ["Si", 0.3282, 0.8772, 0.87], ["O", 0.1082, 0.7317, 0.9252], ["O", 0.0396, 0.8161, 0.5508], ["Si", 0.5538, 0.7876, 0.338], ["Si", 0.3497, 0.4462, 0.2853], ["O", 0.4527, 0.6057, 0.0511], ["B", 0.2589, 0.292, 0.724], ["B", 0.153, 0.0624, 0.9381], ["Si", 0.8036, 0.6011, 0.0747], ["O", 0.251, 0.8839, 0.981], ["O", 0.6627, 0.7351, 0.2841], ["O", 0.7444, 0.9944, 0.3583], ["O", 0.8096, 0.5152, 0.7709], ["B", 0.0283, 0.4383, 0.3788], ["O", 0.9089, 0.6885, 0.0618], ["O", 0.2722, 0.35, 0.3389], ["Si", 0.8456, 0.2662, 0.7724], ["B", 0.7876, 0.4531, 0.6757], ["O", 0.645, 0.9953, 0.8622], ["O", 0.1284, 0.6645, 0.7073], ["O", 0.3738, 0.5392, 0.3823], ["O", 0.954, 0.7364, 0.753], ["B", 0.1243, 0.6155, 0.3129], ["Si", 0.2369, 0.2203, 0.0956], ["O", 0.4591, 0.3869, 0.235], ["Si", 0.46, 0.7992, 0.5601], ["Si", 0.9396, 0.0256, 0.9892], ["O", 0.6823, 0.6493, 0.0442], ["O", 0.3972, 0.3812, 0.9234], ["O", 0.554, 0.7007, 0.8804], ["O", 0.4358, 0.5458, 0.7773], ["O", 0.0522, 0.3308, 0.3553], ["O", 0.1702, 0.0866, 0.827], ["O", 0.5668, 0.0518, 0.0611], ["O", 0.5303, 0.3398, 0.7614], ["Si", 0.613, 0.0233, 0.3546], ["Si", 0.3184, 0.5864, 0.0695], ["O", 0.1622, 0.2112, 0.2079], ["O", 0.0775, 0.8211, 0.1225], ["O", 0.3494, 0.7484, 0.8372], ["O", 0.1967, 0.059, 0.6306], ["O", 0.5839, 0.1227, 0.2725], ["Si", 0.537, 0.0367, 0.9296], ["O", 0.9739, 0.9845, 0.6211], ["Si", 0.7859, 0.686, 0.2934], ["B", 0.9885, 0.9143, 0.532], ["O", 0.7809, 0.3401, 0.6811], ["Si", 0.051, 0.6683, 0.8223], ["O", 0.2567, 0.7014, 0.0895], ["Si", 0.4895, 0.4398, 0.8427], ["O", 0.831, 0.4972, 0.9945], ["O", 0.5875, 0.4908, 0.9229], ["O", 0.9143, 0.1048, 0.2793], ["O", 0.2541, 0.5276, 0.9618], ["Si", 0.7565, 0.0522, 0.8158], ["O", 0.8835, 0.7761, 0.2563], ["O", 0.268, 0.932, 0.7622], ["Si", 0.4764, 0.2138, 0.7689], ["O", 0.8732, 0.9737, 0.0981], ["O", 0.8057, 0.6463, 0.4191], ["O", 0.5465, 0.916, 0.3038], ["O", 0.9504, 0.9402, 0.4266], ["Si", 0.8674, 0.1018, 0.1518], ["O", 0.9681, 0.6129, 0.5626], ["O", 0.929, 0.1864, 0.7031], ["B", 0.4604, 0.2985, 0.162], ["O", 0.2175, 0.1096, 0.0206], ["O", 0.4911, 0.7351, 0.6725], ["Si", 0.8691, 0.0403, 0.3892], ["O", 0.2034, 0.3227, 0.016], ["O", 0.7722, 0.0324, 0.6821], ["O", 0.1114, 0.519, 0.3705], ["Si", 0.2403, 0.1582, 0.5494], ["O", 0.5194, 0.1273, 0.6749], ["O", 0.1761, 0.171, 0.43], ["Si", 0.2634, 0.3989, 0.9229], ["O", 0.0454, 0.6402, 0.235], ["O", 0.3681, 0.1285, 0.5194]]}, "run_times": ["r²SCAN and HSE06 on the channel's crystal in our DFT code (8 atoms): 8 s on 16 vCPUs (Intel Xeon).", "melt, quench and vibrations of the glass with PET-MAD, 6 runs (116 atoms): 1,017 to 2,958 s each on 4 vCPUs (AMD EPYC, Intel Xeon).", "r²SCAN relaxation of the glass in our DFT code, 6 runs (116 atoms): 87 to 425 s each on 16 vCPUs (AMD EPYC, Intel Xeon).", "levels of the glass in our DFT code, once with HSE06 and twice with dielectric-dependent PBE0, 6 runs (116 atoms): 215 to 599 s each on 16 vCPUs (AMD EPYC, Intel Xeon).", "melt and quench of the insulator on the channel with PET-MAD, 10 runs (296 atoms): 900 to 2,930 s each on 16 vCPUs (AMD EPYC, Intel Xeon).", "r²SCAN relaxation of the stack in our DFT code, 10 runs (392 atoms): 201 to 431 s each on 16 vCPUs (Intel Xeon)."]}